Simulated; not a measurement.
{"formula": "MnPd3Cu", "space_group": "C2/c", "property": "orbital make-up of the electronic states", "method": {"name": "r²SCAN, with Löwdin's projections of the states", "program": "our DFT code", "known_error": "In our tests on 61 crystals, our DFT code and VASP agreed within 0.05 eV on a centre and 1 point on a share nine times in ten, but another choice of orbitals often changes a share by 10 to 60% of itself, and typically moves a centre by 0.1 eV, or by 0.3 for an early metal's d and 0.7 for a metal's p."}, "notes": ["Our DFT code projects the states on free atoms' orbitals, made orthogonal by Löwdin's method, and our own script averages over energy, so counts and shares are approximate.", "A shell's centre is the mean energy of the middle 80% of its filled states, over all its element's atoms, and its marks are the means around their 10% and 90% points. Its count includes its share of the bonds, so a formally empty shell has one too.", "Energies are from the Fermi level, and states are counted down to −12 eV. A shell may have gaps between its marks, so its centre is a mean and needn't be a level. Weight in a distant band can pull a mark far out, and the centre too.", "Densities of states are of both spins, and are converged to about 5%, except beside narrow peaks and in dips. Those at the Fermi level are averaged over about 0.1 eV, so beside a steep edge they take in its tail.", "The rest of the states lies in shells that aren't named, such as most elements' outer s, or in no orbital, as between the atoms. Most metals' empty p shells aren't projected on, so their neighbours' counts and shares take in part of that weight.", "The remaining notes are on the crystal's structure and ground state.", "r²SCAN can give a metal moments that are too large, or that the real one lacks, and can choose the wrong order."], "caution": "The crystal's structure or ground state is in some doubt; see the notes after the results.", "values": {"filled_shells": {"Mn 3d": {"electrons_per_atom": 5.4, "centre_eV": -3.08, "lower_mark_eV": -4.7, "upper_mark_eV": -1.2}, "Pd 4d": {"electrons_per_atom": 9.4, "centre_eV": -2.75, "lower_mark_eV": -4.7, "upper_mark_eV": -0.8}, "Cu 3d": {"electrons_per_atom": 9.8, "centre_eV": -2.3, "lower_mark_eV": -3.9, "upper_mark_eV": -1.1}}, "states_at_the_fermi_level_per_eV_per_atom": 0.35, "mean_states_per_eV_per_atom_in_ranges_from_the_fermi_level": {"−1.5 to 0 eV": 1.35, "−0.3 to 0 eV": 0.45, "0 to 0.3 eV": 0.34, "0 to 1.5 eV": 0.33}, "shares_at_the_fermi_level_percent": {"Pd 4d": 47, "Cu 3d": 8, "Mn 3d": 8, "the rest": 37}, "states_at_the_fermi_level_per_eV_per_atom_of_its_element": {"Mn 3d": 0.14, "Pd 4d": 0.27, "Cu 3d": 0.15}}, "structure": {"cell": {"a": 4.591, "b": 14.01, "c": 4.586, "beta": 104.76}, "sites": [["Mn", "4e", 0, 0.1505, 0.25], ["Pd", "4e", 0, 0.5531, 0.25], ["Pd", "4e", 0, 0.7487, 0.25], ["Pd", "4e", 0, 0.944, 0.25], ["Cu", "4e", 0, 0.3514, 0.25]], "relaxed_in": "r²SCAN", "starting_structure": "a calculated one from the Alexandria database"}, "ground_state": {"method": "r²SCAN", "program": "our DFT code", "energy_above_hull_meV_per_atom": 31, "magnetic_order": "antiferromagnetic"}, "notes_on_the_results": {"notes": ["Within 1.5 eV of the Fermi level the density of states, per eV and atom and averaged over about 0.1 eV, is highest (2.19) at the lower end of that range. Within 1.5 eV of the Fermi level it is lowest (0.30) at +0.55 eV.", "The remaining notes are on the crystal's structure and ground state.", "A non-collinear magnetic order, of which none was calculated, is likely to be lower."]}, "run_times": {"this_property": ["Our DFT code, r²SCAN single point with density of states (20 atoms, 175 k-points, 1,200-point k-mesh for the density of states, spin-polarised): 8.0 min on 16 vCPUs (AMD EPYC)."]}}